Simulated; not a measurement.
{"formula": "CaIrO3", "space_group": "Pnma", "property": "shifts of the vibrations at Γ with pressure", "method": {"name": "harmonic modes at Γ, from force constants by displacements in r²SCAN, in cells with 2% less and more volume, with the shape and atoms relaxed, in the same magnetic order", "program": "The DFT code, with our own scripts for the modes and their slopes", "known_error": "In our only test on a metal, Sb, the slope was nearly twice the measured one, while in 14 insulators without moments, half of 62 measured slopes, all under 10 cm⁻¹ per GPa, were met within 0.4."}, "notes": ["A Grüneisen parameter is −d ln ν/d ln V, and a slope is that times the frequency over the bulk modulus, both at zero pressure and 0 K.", "In our tests, two codes' Grüneisen parameters differed by up to 0.15 for lines above 170 cm⁻¹, and mostly by up to 0.4 for those from 90 to 150, and none under 90 was compared. For a line near 90 cm⁻¹ that pressure softens fast, they were −5.9 and −4.4.", "In our tests on 20 non-magnetic metals in r²SCAN, 1.5 times the k-points along each axis changed the highest line's Grüneisen parameter by 3% or less in 18, and by 10 and 14% in the other two.", "The k-points can move a metal's low modes far: in our tests a denser mesh raised one by half in one metal, and made a large imaginary one real in another.", "The values leave out spin–orbit coupling.", "The remaining notes are on the crystal's structure and ground state.", "A real form can lie above another if it is made at high pressure or temperature. DFT can also misrank two forms, as r²SCAN puts rutile above anatase, and hcp Co above bcc.", "Without a U, r²SCAN can turn an insulating oxide or halide with moments into a metal.", "r²SCAN can give a metal moments that are too large, or that the real one lacks, and can choose the wrong order."], "caution": "Some of these results are doubtful; see the notes after them.", "structure": {"cell": {"a": 5.632, "b": 7.657, "c": 5.296}, "sites": [["Ca", "4c", 0.0653, 0.25, 0.4798], ["Ir", "4a", 0, 0, 0], ["O", "4c", 0.4593, 0.25, 0.6082], ["O", "8d", 0.1965, 0.5532, 0.69]], "relaxed_in": "r²SCAN", "starting_structure": "a calculated one from the Materials Project"}, "values": {"highest_mode_slope_cm-1_per_GPa": 6.3, "highest_mode_gruneisen_parameter": 1.96, "least_gruneisen_parameter_of_modes_from_50_cm-1": 0.1, "modes": [{"frequency_cm-1": 93, "symmetry": "Au", "allowed_in": "neither Raman nor infrared", "gruneisen_parameter": 1.0, "slope_cm-1_per_GPa": 0.5, "kinetic_energy_and_motion": "Ir 72%, O 18%"}, {"frequency_cm-1": 112, "symmetry": "B2u", "allowed_in": "infrared", "gruneisen_parameter": 1.1, "slope_cm-1_per_GPa": 0.6, "kinetic_energy_and_motion": "Ir 86%"}, {"frequency_cm-1": 131, "symmetry": "B3u", "allowed_in": "infrared", "gruneisen_parameter": 1.5, "slope_cm-1_per_GPa": 1.0, "kinetic_energy_and_motion": "Ir 63%, Ca 29%"}, {"frequency_cm-1": 135, "symmetry": "Au", "allowed_in": "neither Raman nor infrared", "gruneisen_parameter": 0.1, "slope_cm-1_per_GPa": 0.1, "kinetic_energy_and_motion": "Ir 93%"}, {"frequency_cm-1": 146, "symmetry": "B1u", "allowed_in": "infrared", "gruneisen_parameter": 1.6, "slope_cm-1_per_GPa": 1.2, "kinetic_energy_and_motion": "Ir 66%, Ca 27%"}, {"frequency_cm-1": 156, "symmetry": "B1g", "allowed_in": "Raman", "gruneisen_parameter": 2.9, "slope_cm-1_per_GPa": 2.4, "kinetic_energy_and_motion": "O 73%, Ca 27%"}, {"frequency_cm-1": 168, "symmetry": "Ag", "allowed_in": "Raman", "gruneisen_parameter": 0.9, "slope_cm-1_per_GPa": 0.8, "kinetic_energy_and_motion": "Ca 73%, O 27%"}, {"frequency_cm-1": 168, "symmetry": "B2g", "allowed_in": "Raman", "gruneisen_parameter": 1.3, "slope_cm-1_per_GPa": 1.1, "kinetic_energy_and_motion": "Ca 82%, O 18%"}, {"frequency_cm-1": 171, "symmetry": "Au", "allowed_in": "neither Raman nor infrared", "gruneisen_parameter": 2.28, "slope_cm-1_per_GPa": 2.0, "kinetic_energy_and_motion": "Ca 71%, Ir 25%"}, {"frequency_cm-1": 175, "symmetry": "B3u", "allowed_in": "infrared", "gruneisen_parameter": 1.73, "slope_cm-1_per_GPa": 1.6, "kinetic_energy_and_motion": "Ir 88%"}, {"frequency_cm-1": 187, "symmetry": "B2u", "allowed_in": "infrared", "gruneisen_parameter": 1.78, "slope_cm-1_per_GPa": 1.7, "kinetic_energy_and_motion": "Ir 53%, Ca 43%"}, {"frequency_cm-1": 195, "symmetry": "B1u", "allowed_in": "infrared", "gruneisen_parameter": 1.35, "slope_cm-1_per_GPa": 1.4, "kinetic_energy_and_motion": "Ca 50%, Ir 45%"}, {"frequency_cm-1": 195, "symmetry": "Ag", "allowed_in": "Raman", "gruneisen_parameter": 3.27, "slope_cm-1_per_GPa": 3.4, "kinetic_energy_and_motion": "O 69%, Ca 31%"}, {"frequency_cm-1": 197, "symmetry": "B3g", "allowed_in": "Raman", "gruneisen_parameter": 3.07, "slope_cm-1_per_GPa": 3.2, "kinetic_energy_and_motion": "Ca 71%, O 29%"}, {"frequency_cm-1": 211, "symmetry": "Au", "allowed_in": "neither Raman nor infrared", "gruneisen_parameter": 0.96, "slope_cm-1_per_GPa": 1.1, "kinetic_energy_and_motion": "Ir 73%, O 26%"}, {"frequency_cm-1": 215, "symmetry": "B1u", "allowed_in": "infrared", "gruneisen_parameter": 1.4, "slope_cm-1_per_GPa": 1.6, "kinetic_energy_and_motion": "Ir 70%, Ca 29%"}, {"frequency_cm-1": 216, "symmetry": "B3u", "allowed_in": "infrared", "gruneisen_parameter": 1.54, "slope_cm-1_per_GPa": 1.7, "kinetic_energy_and_motion": "Ca 69%, Ir 23%"}, {"frequency_cm-1": 218, "symmetry": "B2u", "allowed_in": "infrared", "gruneisen_parameter": 1.75, "slope_cm-1_per_GPa": 2.0, "kinetic_energy_and_motion": "Ir 60%, Ca 39%"}, {"frequency_cm-1": 236, "symmetry": "B1g", "allowed_in": "Raman", "gruneisen_parameter": 1.86, "slope_cm-1_per_GPa": 2.3, "kinetic_energy_and_motion": "Ca 65%, O 35%"}, {"frequency_cm-1": 237, "symmetry": "B2g", "allowed_in": "Raman", "gruneisen_parameter": 2.06, "slope_cm-1_per_GPa": 2.6, "kinetic_energy_and_motion": "O 54%, Ca 46%"}, {"frequency_cm-1": 242, "symmetry": "Au", "allowed_in": "neither Raman nor infrared", "gruneisen_parameter": 1.6, "slope_cm-1_per_GPa": 2.0, "kinetic_energy_and_motion": "O 66%, Ir 21%"}, {"frequency_cm-1": 252, "symmetry": "B3g", "allowed_in": "Raman", "gruneisen_parameter": 0.7, "slope_cm-1_per_GPa": 0.9, "kinetic_energy_and_motion": "O 75%, Ca 25%"}, {"frequency_cm-1": 257, "symmetry": "Ag", "allowed_in": "Raman", "gruneisen_parameter": 1.08, "slope_cm-1_per_GPa": 1.5, "kinetic_energy_and_motion": "Ca 61%, O 39%"}, {"frequency_cm-1": 274, "symmetry": "B1u", "allowed_in": "infrared", "gruneisen_parameter": 1.5, "slope_cm-1_per_GPa": 2.1, "kinetic_energy_and_motion": "O 92%"}, {"frequency_cm-1": 275, "symmetry": "B2g", "allowed_in": "Raman", "gruneisen_parameter": 1.29, "slope_cm-1_per_GPa": 1.9, "kinetic_energy_and_motion": "Ca 53%, O 47%"}, {"frequency_cm-1": 282, "symmetry": "B2u", "allowed_in": "infrared", "gruneisen_parameter": 1.16, "slope_cm-1_per_GPa": 1.7, "kinetic_energy_and_motion": "O 85%"}, {"frequency_cm-1": 288, "symmetry": "B3u", "allowed_in": "infrared", "gruneisen_parameter": 1.52, "slope_cm-1_per_GPa": 2.3, "kinetic_energy_and_motion": "Ca 72%, Ir 27%"}, {"frequency_cm-1": 299, "symmetry": "Ag", "allowed_in": "Raman", "gruneisen_parameter": 1.25, "slope_cm-1_per_GPa": 2.0, "kinetic_energy_and_motion": "O 82%, Ca 18%"}, {"frequency_cm-1": 306, "symmetry": "B1u", "allowed_in": "infrared", "gruneisen_parameter": 1.46, "slope_cm-1_per_GPa": 2.3, "kinetic_energy_and_motion": "Ca 64%, Ir 30%"}, {"frequency_cm-1": 322, "symmetry": "B3u", "allowed_in": "infrared", "gruneisen_parameter": 1.23, "slope_cm-1_per_GPa": 2.1, "kinetic_energy_and_motion": "O 94%"}, {"frequency_cm-1": 343, "symmetry": "B2g", "allowed_in": "Raman", "gruneisen_parameter": 1.07, "slope_cm-1_per_GPa": 1.9, "kinetic_energy_and_motion": "O 93%"}, {"frequency_cm-1": 385, "symmetry": "B3u", "allowed_in": "infrared", "gruneisen_parameter": 1.19, "slope_cm-1_per_GPa": 2.4, "kinetic_energy_and_motion": "O 85%"}, {"frequency_cm-1": 395, "symmetry": "B1g", "allowed_in": "Raman", "gruneisen_parameter": 1.55, "slope_cm-1_per_GPa": 3.2, "kinetic_energy_and_motion": "O 92%"}, {"frequency_cm-1": 407, "symmetry": "B1u", "allowed_in": "infrared", "gruneisen_parameter": 0.93, "slope_cm-1_per_GPa": 2.0, "kinetic_energy_and_motion": "O 91%"}, {"frequency_cm-1": 419, "symmetry": "Ag", "allowed_in": "Raman", "gruneisen_parameter": 1.72, "slope_cm-1_per_GPa": 3.8, "kinetic_energy_and_motion": "O 89%"}, {"frequency_cm-1": 444, "symmetry": "B3g", "allowed_in": "Raman", "gruneisen_parameter": 1.55, "slope_cm-1_per_GPa": 3.6, "kinetic_energy_and_motion": "O 97%"}, {"frequency_cm-1": 451, "symmetry": "B2g", "allowed_in": "Raman", "gruneisen_parameter": 1.68, "slope_cm-1_per_GPa": 4.0, "kinetic_energy_and_motion": "O 91%"}, {"frequency_cm-1": 457, "symmetry": "Ag", "allowed_in": "Raman", "gruneisen_parameter": 1.32, "slope_cm-1_per_GPa": 3.1, "kinetic_energy_and_motion": "O 95%"}, {"frequency_cm-1": 468, "symmetry": "Au", "allowed_in": "neither Raman nor infrared", "gruneisen_parameter": 1.36, "slope_cm-1_per_GPa": 3.3, "kinetic_energy_and_motion": "O 91%"}, {"frequency_cm-1": 478, "symmetry": "B2g", "allowed_in": "Raman", "gruneisen_parameter": 1.3, "slope_cm-1_per_GPa": 3.2, "kinetic_energy_and_motion": "O 97%"}, {"frequency_cm-1": 484, "symmetry": "B3u", "allowed_in": "infrared", "gruneisen_parameter": 1.27, "slope_cm-1_per_GPa": 3.2, "kinetic_energy_and_motion": "O 94%"}, {"frequency_cm-1": 485, "symmetry": "B1u", "allowed_in": "infrared", "gruneisen_parameter": 1.44, "slope_cm-1_per_GPa": 3.6, "kinetic_energy_and_motion": "O 89%"}, {"frequency_cm-1": 487, "symmetry": "B2u", "allowed_in": "infrared", "gruneisen_parameter": 1.26, "slope_cm-1_per_GPa": 3.2, "kinetic_energy_and_motion": "O 93%"}, {"frequency_cm-1": 502, "symmetry": "B1u", "allowed_in": "infrared", "gruneisen_parameter": 1.27, "slope_cm-1_per_GPa": 3.3, "kinetic_energy_and_motion": "O 96%"}, {"frequency_cm-1": 529, "symmetry": "B1g", "allowed_in": "Raman", "gruneisen_parameter": 2.49, "slope_cm-1_per_GPa": 6.9, "kinetic_energy_and_motion": "O 100%; stretches Ir–O"}, {"frequency_cm-1": 533, "symmetry": "B3u", "allowed_in": "infrared", "gruneisen_parameter": 1.21, "slope_cm-1_per_GPa": 3.4, "kinetic_energy_and_motion": "O 91%"}, {"frequency_cm-1": 561, "symmetry": "B3g", "allowed_in": "Raman", "gruneisen_parameter": 1.97, "slope_cm-1_per_GPa": 5.8, "kinetic_energy_and_motion": "O 100%; stretches Ir–O"}, {"frequency_cm-1": 564, "symmetry": "B2u", "allowed_in": "infrared", "gruneisen_parameter": 2.13, "slope_cm-1_per_GPa": 6.3, "kinetic_energy_and_motion": "O 92%; stretches Ir–O"}, {"frequency_cm-1": 568, "symmetry": "Au", "allowed_in": "neither Raman nor infrared", "gruneisen_parameter": 1.95, "slope_cm-1_per_GPa": 5.8, "kinetic_energy_and_motion": "O 94%; stretches Ir–O"}, {"frequency_cm-1": 576, "symmetry": "B3u", "allowed_in": "infrared", "gruneisen_parameter": 2.03, "slope_cm-1_per_GPa": 6.1, "kinetic_energy_and_motion": "O 92%; stretches Ir–O"}, {"frequency_cm-1": 579, "symmetry": "B2g", "allowed_in": "Raman", "gruneisen_parameter": 1.99, "slope_cm-1_per_GPa": 6.0, "kinetic_energy_and_motion": "O 99%; stretches Ir–O"}, {"frequency_cm-1": 581, "symmetry": "B1u", "allowed_in": "infrared", "gruneisen_parameter": 1.83, "slope_cm-1_per_GPa": 5.6, "kinetic_energy_and_motion": "O 95%; stretches Ir–O"}, {"frequency_cm-1": 581, "symmetry": "Au", "allowed_in": "neither Raman nor infrared", "gruneisen_parameter": 2.22, "slope_cm-1_per_GPa": 6.8, "kinetic_energy_and_motion": "O 94%; stretches Ir–O"}, {"frequency_cm-1": 587, "symmetry": "B2u", "allowed_in": "infrared", "gruneisen_parameter": 2.17, "slope_cm-1_per_GPa": 6.7, "kinetic_energy_and_motion": "O 95%; stretches Ir–O"}, {"frequency_cm-1": 591, "symmetry": "Ag", "allowed_in": "Raman", "gruneisen_parameter": 2.0, "slope_cm-1_per_GPa": 6.2, "kinetic_energy_and_motion": "O 100%; stretches Ir–O"}, {"frequency_cm-1": 603, "symmetry": "B3g", "allowed_in": "Raman", "gruneisen_parameter": 2.23, "slope_cm-1_per_GPa": 7.0, "kinetic_energy_and_motion": "O 100%; stretches Ir–O"}, {"frequency_cm-1": 611, "symmetry": "B1g", "allowed_in": "Raman", "gruneisen_parameter": 1.96, "slope_cm-1_per_GPa": 6.3, "kinetic_energy_and_motion": "O 100%; stretches Ir–O"}], "bulk_modulus_GPa": 191, "percent_change_of_axes_for_1_percent_of_volume": {"a": 0.14, "b": 0.37, "c": 0.49}}, "measured": ["Measured: bulk modulus 198 GPa (single crystal, single-crystal compression to 8 GPa)."], "ground_state": {"method": "r²SCAN", "program": "dft", "energy_above_hull_meV_per_atom": 39, "magnetic_order": "ferromagnetic"}, "notes_on_the_results": {"notes": ["If it's really a metal, free electrons largely hide the infrared lines.", "A separate calculation of its harmonic spectrum, by frozen waves, found no imaginary mode at its own wavevectors.", "The remaining notes are on the crystal's structure and ground state.", "The crystal lies 39 meV per atom above another structure of this formula, a measured one (COD 9010357) in space group Cmcm.", "The moments vanish in a run with spin–orbit coupling, so the magnetic order that is given may exist only without it."]}, "run_times": {"this_property": ["r²SCAN relaxation in a fixed cell, 6 runs (20 atoms, 392 k-points, spin-polarised): from 26 s (1 step) to 51 s (4 steps) on 16 vCPUs (AMD EPYC), summing to 4.0 min.", "r²SCAN finite-difference Γ-point phonons with their ground state, 3 runs (20 atoms, 392 k-points, spin-polarised): 30 to 33 min each on 16 vCPUs (AMD EPYC), summing to 95 min.", "Together these used 26 vCPU-hours."]}}